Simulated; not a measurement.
{"material": "amorphous C₅₀Si₅₀ at 2.539 g/cm³", "nominal_atomic_percent": {"C": 50.0, "Si": 50.0}, "how_its_cells_were_made": "Learned potentials (NEPs) cooled 6 melts of about 100 atoms (starting temperature 3500 to 4000 K) at 8.4 to 140 K/ps, at the stated density. Of several coolings of each, the amorphous one of lowest energy was annealed by the learned potential PET-MAD. The amorphous ones were 6 from the NEP fitted to PBEsol. VASP, in r²SCAN+rVV10 without spin, then relaxed each glass's atoms at 0 K. Springs hindered gas molecules from forming while it was hot. The density is an input. So fast a quench leaves far more dangling bonds than a real film has, and the composition may really crystallise or unmix.", "cell": "Number 3 of 6. One cell's values scatter about the glass's.", "atoms_in_the_cell": {"C": 50, "Si": 50}, "structure": {"method": "A learned potential's quench, last relaxed in r²SCAN+rVV10 by our DFT code.", "cubic_cell_side_angstrom": 10.945, "positions_angstrom": {"C": [[7.44, 3.73, 3.06], [10.03, 10.73, 10.88], [6.24, 8.53, 4.04], [1.04, 7.8, 4.73], [7.55, 1.58, 0.87], [3.44, 10.03, 4.51], [8.5, 9.67, 2.71], [6.75, 7.37, 0.84], [2.86, 8.3, 2.13], [0.84, 6.86, 7.76], [10.51, 8.39, 4.8], [3.69, 6.38, 0.07], [10.35, 4.51, 3.76], [10.47, 5.29, 5.21], [4.38, 9.1, 10.16], [9.65, 4.64, 8.33], [8.85, 7.38, 6.83], [3.85, 6.31, 9.4], [1.62, 2.34, 3.02], [10.76, 7.35, 1.95], [5.23, 5.33, 2.98], [1.4, 8.64, 10.39], [5.47, 10.28, 1.41], [8.96, 4.95, 0.58], [7.3, 10.05, 9.53], [7.35, 2.11, 8.46], [5.27, 0.47, 6.96], [2.83, 9.07, 7.27], [5.9, 4.35, 0.15], [2.14, 5.44, 2.66], [6.46, 5.87, 5.74], [5.1, 1.39, 10.07], [4.79, 2.21, 2.07], [10.5, 9.7, 8.1], [5.81, 8.22, 7.27], [7.06, 5.75, 8.91], [4.86, 3.81, 7.9], [0.93, 5.55, 10.49], [3.7, 6.99, 5.15], [0.61, 10.26, 2.47], [2.95, 3.37, 0.42], [8.09, 10.37, 6.27], [9.15, 2.6, 5.8], [5.46, 3.06, 5.1], [8.33, 6.6, 3.46], [6.23, 0.39, 3.87], [2.97, 5.64, 5.75], [2.63, 0.24, 1.0], [9.46, 7.5, 9.9], [9.59, 1.52, 2.89]], "Si": [[9.65, 5.8, 2.36], [9.04, 2.96, 3.87], [7.75, 4.03, 8.15], [5.48, 7.46, 5.44], [9.24, 9.49, 9.66], [9.58, 9.15, 6.52], [7.02, 1.03, 10.06], [0.32, 1.1, 2.95], [7.44, 8.03, 2.62], [6.05, 4.18, 6.41], [3.09, 8.13, 0.32], [5.39, 5.04, 9.32], [7.13, 6.82, 7.3], [1.51, 7.23, 2.83], [1.12, 6.28, 5.88], [3.68, 10.53, 6.37], [6.1, 9.06, 0.03], [3.27, 4.59, 7.29], [1.1, 4.0, 3.22], [8.95, 0.44, 1.53], [9.37, 6.87, 5.07], [4.7, 2.94, 0.32], [0.12, 7.36, 0.04], [9.94, 6.66, 8.19], [7.57, 3.62, 1.09], [0.89, 10.32, 0.49], [9.91, 4.04, 6.52], [7.98, 6.46, 10.55], [6.13, 0.94, 2.05], [6.95, 5.44, 3.88], [5.71, 1.35, 5.31], [8.65, 1.28, 7.08], [4.23, 10.85, 0.02], [7.5, 10.07, 4.36], [1.18, 8.71, 8.38], [4.24, 8.19, 8.48], [10.26, 4.7, 10.16], [5.34, 5.92, 1.1], [2.45, 5.04, 0.71], [5.39, 1.95, 8.29], [6.64, 9.94, 7.54], [3.62, 5.76, 3.79], [2.64, 8.5, 5.34], [5.08, 9.85, 3.36], [5.57, 3.42, 3.27], [2.45, 10.0, 2.58], [1.95, 5.76, 8.87], [10.56, 0.64, 8.61], [10.25, 9.0, 3.0], [2.87, 2.05, 1.7]]}}, "density": {"method": "It's an input.", "g_per_cm3": 2.54}, "pressure": {"method": "The static pressure at that density, in r²SCAN+rVV10 by our DFT code.", "known_error": "It was within 1.5 GPa of VASP's in 19 films. It depends on the quench, and isn't a prediction of a deposited film's stress.", "caution": "Some of these results are doubtful; see the notes after them.", "gpa": -13.2, "notes_on_the_results": {"caution": ["At this density the quenched network is strongly stretched, so the values below aren't those of a film that is free of stress."]}}, "thermal_conductivity": {"method": "Calculated by the harmonic theory of Allen and Feldman, in r²SCAN+rVV10 without spin, by our plane-wave PAW DFT code. That relaxed the cell's atoms again at its volume, to 0.003 eV/Å, and found its force constants by perturbation theory, at 500 eV and the k-point (¼, ¼, ¼). They were interpolated to 4×4×4 wavevectors, with the long-ranged forces of the Born charges. A mode's diffusivity sums its couplings to the others by the heat flux, and we gave that sum's delta function a Gaussian's standard deviation of 1.6 meV, which is four spacings of the lower half of the modes. The modes have Bose–Einstein statistics, and the structure is frozen at every temperature. Anharmonicity, the long free paths of sound waves, any electrons' heat and a film's interfaces are left out.", "known_error": "It failed its check, and can read far too low. For 17 films of silicon nitride, silicon and carbon at room temperature, it gave a median 0.7 of the measured value, and 0.4 to 1.0 for eight in ten. It told them apart no better than one constant does. Hydrogenated silicon came out at a third of the measured value, and a bulk diamond-like carbon at under a tenth. Three carbon films read 0.8 to 1.5 at room temperature, and 0.4 to 0.9 at 100 K.", "cautions": ["Some of these results are doubtful; see the notes after them."], "at_300_k_w_per_m_k": 1.24, "along_x_y_and_z_at_300_k_w_per_m_k": [1.29, 1.2, 1.22], "by_temperature_w_per_m_k": {"100 K": 0.485, "150 K": 0.781, "200 K": 0.992, "250 K": 1.14, "300 K": 1.24, "400 K": 1.36, "500 K": 1.42, "600 K": 1.46}, "notes_on_the_results": {"cautions": ["In this cell, halving or doubling the Gaussian changes the value at 100 K by 21%."]}}, "dielectric_response": {"method": "Perturbation theory in r²SCAN+rVV10 by our DFT code, on a shifted 2×2×2 mesh, with the ions' part from the harmonic modes at Γ. One soft mode can dominate that part in a cell.", "known_error": "These weren't checked against measurements, and defect levels in a quenched cell's gap can inflate them. In 16 cells the electronic constant was a median 7% above that of a method in VASP, and the static one 11%.", "electronic_dielectric_constant": 9.25, "static_dielectric_constant": 15.1, "mean_born_charges_e": {"C": -2.68, "Si": 2.68}}, "run_times": ["r²SCAN+rVV10 relaxation, perturbation theory with a field and Allen–Feldman sums in our DFT code (100 atoms): 618 s on 16 vCPUs (AMD EPYC)."]}